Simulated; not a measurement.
{"formula": "ZrMo2O8", "space_group": "C2/c", "property": "Seebeck coefficient against doping and temperature", "of": {"carriers": "holes"}, "method": {"name": "Boltzmann equation at a constant relaxation time, on r²SCAN's bands with spin–orbit coupling", "program": "The DFT code and BoltzTraP2 26.3.1"}, "notes": ["BoltzTraP2 interpolated the bands from 158 k-points that symmetry leaves distinct, and misses further points near the edges by about 1 meV.", "Each mass is that of one parabolic band with as many holes and the same conductivity or Seebeck coefficient.", "The values without an axis are for grains of all orientations side by side. In so low a symmetry the axes are the conductivity's principal ones, which are found anew at each doping and temperature.", "While one sign of carrier conducts, the coefficient depends on how the relaxation time changes with energy, and not on its length. The second set of values has scattering in proportion to the density of states, which in doped crystals missed measurements by more, nearly always falling short, and sometimes had the wrong sign.", "Doping only moves the Fermi level in the static crystal's bands, which is crude at 10²¹ per cm³. Phonon drag and polarons are left out, and whether the crystal can be so doped or so heated isn't calculated.", "The remaining notes are on the crystal's structure and ground state.", "In a wide-gap oxide of Ti, V, Nb, Ta, Mo or W, the gap in r²SCAN is typically 0 to 15% below the measured edge of absorption, by our tests."], "caution": "Some of these results are doubtful; see the notes after them.", "structure": {"cell": {"a": 11.479, "b": 7.92, "c": 7.48, "beta": 122.27}, "sites": [["Zr", "4e", 0, 0.0198, 0.25], ["Mo", "8f", 0.2171, 0.2782, 0.7584], ["O", "8f", 0.0938, 0.1135, 0.5805], ["O", "8f", 0.1323, 0.4619, 0.6656], ["O", "8f", 0.1465, 0.2035, 0.2871], ["O", "8f", 0.1537, 0.1645, 0.9384]], "relaxed_in": "r²SCAN", "starting_structure": "a measured one from the Crystallography Open Database"}, "values": {"net_doping_per_cm3": [1e+18, 1e+19, 1e+20, 1e+21], "seebeck_coefficient_microvolt_per_K": {"300 K": [722, 524, 328, 147], "600 K": [805, 607, 409, 214], "900 K": [845, 646, 448, 251]}, "seebeck_coefficient_with_scattering_by_density_of_states_microvolt_per_K": {"300 K": [632, 434, 241, 76], "600 K": [744, 546, 349, 160], "900 K": [801, 603, 405, 211]}, "seebeck_coefficient_by_axis_microvolt_per_K": {"best conducting": {"300 K": [720, 522, 326, 142], "600 K": [802, 604, 406, 211], "900 K": [842, 644, 446, 248]}, "second": {"300 K": [712, 537, 340, 154], "600 K": [806, 608, 410, 213], "900 K": [840, 641, 443, 244]}, "third": {"300 K": [736, 514, 320, 148], "600 K": [809, 611, 413, 221], "900 K": [855, 656, 458, 262]}}, "conductivity_over_relaxation_time_1e18_per_ohm_m_s": {"300 K": [0.0077, 0.077, 0.76, 6.2], "600 K": [0.0044, 0.044, 0.44, 4.0], "900 K": [0.0031, 0.031, 0.31, 2.9]}, "conductivity_over_relaxation_time_by_axis_1e18_per_ohm_m_s": {"best conducting": {"300 K": [0.011, 0.11, 1.1, 8.7], "600 K": [0.0061, 0.061, 0.61, 5.5], "900 K": [0.0042, 0.042, 0.42, 3.9]}, "second": {"300 K": [0.0061, 0.061, 0.6, 5.3], "600 K": [0.0037, 0.037, 0.37, 3.4], "900 K": [0.0026, 0.026, 0.26, 2.4]}, "third": {"300 K": [0.0061, 0.061, 0.59, 4.6], "600 K": [0.0034, 0.034, 0.34, 3.1], "900 K": [0.0025, 0.025, 0.25, 2.3]}}, "fermi_level_below_the_valence_band_top_eV": {"300 K": [-0.15, -0.09, -0.03, 0.04], "600 K": [-0.38, -0.26, -0.14, -0.01], "900 K": [-0.62, -0.44, -0.26, -0.08]}, "conductivity_mass_in_electron_masses": {"300 K": [3.6, 3.6, 3.7, 4.5], "600 K": [6.4, 6.4, 6.4, 7.1], "900 K": [9.1, 9.1, 9.2, 9.8]}, "seebeck_mass_in_electron_masses": {"300 K": [5.9, 5.9, 5.9, 5.9], "600 K": [5.6, 5.6, 5.6, 5.4], "900 K": [5.1, 5.1, 5.1, 4.9]}, "highest_power_factor_over_relaxation_time_1e10_W_per_m_K2_s": {"300 K": 14, "600 K": 18, "900 K": 18}, "doping_at_that_power_factor_per_cm3": {"300 K": 7e+20, "600 K": 1e+21, "900 K": 1e+21}, "seebeck_coefficient_at_that_power_factor_microvolt_per_K": {"300 K": 172, "600 K": 214, "900 K": 251}, "gap_of_these_bands_eV": 3.32}, "ground_state": {"method": "r²SCAN", "program": "dft", "energy_above_hull_meV_per_atom": 0, "magnetic_order": "none"}, "notes_on_the_results": {"notes": ["The bands have a gap of 3.32 eV, against a gap of 3.32 eV without spin–orbit coupling.", "Within 0.3 eV of their top, the valence bands have maxima at the zone-boundary point k = (1, 0, 0) (one valley), at the zone-boundary point k = (0, 0, 0.5) (one valley, shared by 2 bands, 0.01 eV lower), at Γ (one valley, 0.14 eV lower) and at a point near k = (0, 0.27, 0) (2 valleys, 0.24 eV lower). Here k is in the reciprocal axes of the conventional cell. Valleys with a barrier of under 15 meV between them count as one.", "The highest power factor is sought among the dopings of 10¹⁷ to 10²¹ per cm³ that give the coefficient the carriers' own sign, and leave the Fermi level within 0.5 eV of the gap. At 600 and 900 K it is still rising at one of those limits."], "on_the_method": {"known_error": "In our only tests with gaps over 1 eV in r²SCAN, on three oxides and TiCoSb, whose gaps reach 2.2 eV, it fell short of all 14 measured coefficients, typically by a third."}}, "run_times": {"this_property": ["r²SCAN+SOC single point with band energies, 2 runs (22 atoms, 36 k-points): 28 s (bands at 46 k-points) and 73 s (bands at 152 k-points) on 16 vCPUs (AMD EPYC).", "BoltzTraP2, band interpolation and Boltzmann transport (22 atoms, 22 bands, 158 irreducible k-points): 5 s on 4 vCPUs (AMD EPYC).", "BoltzTraP2, band interpolation and search for valleys (22 atoms, 22 bands, 158 irreducible k-points): 3 s on 4 vCPUs (AMD EPYC).", "Together these used 27 vCPU-minutes."]}}